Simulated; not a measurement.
{"formula": "Hf3Fe2Si3", "space_group": "Cmcm", "property": "electric field gradients and quadrupole couplings", "method": {"name": "r²SCAN", "program": "dft", "known_error": "In our tests on 74 crystals, none a known magnet or with a U, 83 quadrupole couplings lay typically 10% from the measured ones, but small ones can be far off, and in four salts with nearly degenerate d orbitals Fe's Mössbauer splittings were mostly 1.6 to 3 times too large."}, "notes": ["The gradients are for atoms at rest. Vzz is the tensor's principal value of largest size. A coupling is the size of eQVzz/h, for the isotope's tabulated quadrupole moment Q (Stone, IAEA, INDC(NDS)-0833, 2021). A site's number counts its element's sites in the structure's order.", "Spin–orbit coupling is left out, which can move the gradients at and beside Hf. In our tests it moved some heavy elements' by next to nothing, and Bi's in Bi₂Se₃ by over half.", "The gradients are those of the magnetic state, whose order, uneven filling of the orbitals or slight distortion can give a site a gradient or an asymmetry that the structure's symmetry forbids. Where it makes a site's atoms differ, the largest is given. An NQR line leaves out the hyperfine field of that order, which would split it.", "The remaining notes are on the crystal's structure and ground state.", "r²SCAN puts the magnetic metals Cr, Fe and Co too low in energy beside many of their compounds, so one that has been made can seem unstable, most of all where that element is among its competing phases.", "r²SCAN can give a metal moments that are too large, or that the real one lacks, and can choose the wrong order."], "caution": "Some of these results are doubtful; see the notes after them.", "structure": {"cell": {"a": 3.803, "b": 9.994, "c": 12.963}, "sites": [["Hf", "4c", 0, 0.1328, 0.25], ["Hf", "8f", 0, 0.4227, 0.116], ["Fe", "8f", 0, 0.2774, 0.5839], ["Si", "4c", 0, 0.8349, 0.25], ["Si", "8f", 0, 0.1097, 0.0422]], "relaxed_in": "r²SCAN", "starting_structure": "a calculated one from the Materials Project"}, "values": {"sites": {"Hf1": {"Vzz_1e21_V_per_m2": -11.9, "asymmetry": 0.31, "Vzz_axis": "along c (towards a neighbouring Si)", "isotope": "177Hf", "quadrupole_coupling_size_MHz": 970, "highest_NQR_line_MHz": 206}, "Hf2": {"Vzz_1e21_V_per_m2": 6.27, "asymmetry": 0.91, "Vzz_axis": "along a", "isotope": "177Hf", "quadrupole_coupling_size_MHz": 511, "highest_NQR_line_MHz": 99.7}, "Fe": {"Vzz_1e21_V_per_m2": 1.37, "asymmetry": 0.66}, "Si1": {"Vzz_1e21_V_per_m2": 1.21, "asymmetry": 0.47}, "Si2": {"Vzz_1e21_V_per_m2": 2.29, "asymmetry": 0.58}}}, "ground_state": {"method": "r²SCAN", "program": "dft", "energy_above_hull_meV_per_atom": 26, "magnetic_order": "antiferromagnetic"}, "notes_on_the_results": {"notes": ["At Fe, Si1 and Si2, a coarser mesh of k-points may change the gradient by up to a quarter, or by 0.04 × 10²¹ V/m² where it is small.", "Where the asymmetry is near 1, Vzz's sign and axis say little.", "The remaining notes are on the crystal's structure and ground state.", "In its magnetic order, a distortion shifts atoms by up to 0.02 Å, which is averaged out in the structure that is given."]}, "run_times": {"this_property": ["r²SCAN single point with electric field gradients, 2 runs (32 atoms, spin-polarised): 82 s (108 k-points) and 2.0 min (210 k-points) on 16 vCPUs (AMD EPYC)."]}}